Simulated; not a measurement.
{"formula": "HgTe", "space_group": "P3_221", "property": "Bader charges", "method": {"name": "r²SCAN+rVV10, with Bader's analysis of the density", "program": "our DFT code", "known_error": "In our tests on over 100 crystals, our DFT code's and VASP's mean charges of an element differed by 0.01 e in the median, and by about 0.3 e at most, in perchlorates, where our DFT code's match a calculation with all the electrons."}, "notes": ["A Bader charge is not an oxidation state: in a salt it's usually smaller, and in an alloy it also counts how the atoms share the space.", "Our own script averages the atoms' charges, and gives any maximum of the density on a bond between two like atoms of a non-metal or metalloid to those atoms.", "The values leave out spin–orbit coupling.", "The remaining notes are on the crystal's structure and ground state.", "Without spin–orbit coupling, a narrow gap in r²SCAN+rVV10 of a compound of Sb, Te, Hg or Tl can be too wide as well as too narrow."], "values": {"mean_charges_e": {"Hg": 0.16, "Te": -0.16}, "mean_basin_volumes_Å3": {"Hg": 27.1, "Te": 34.6}}, "structure": {"cell": {"a": 4.558, "c": 10.285}, "sites": [["Hg", "3a", 0.3372, 0, "2/3"], ["Te", "3b", 0.4695, 0, "1/6"]], "relaxed_in": "r²SCAN+rVV10", "starting_structure": "a calculated one from the Materials Project"}, "ground_state": {"method": "r²SCAN+rVV10", "program": "our DFT code", "energy_above_hull_meV_per_atom": 9, "magnetic_order": "none"}, "notes_on_the_results": {"notes": ["The remaining notes are on the crystal's structure and ground state.", "The crystal lies 9 meV per atom above another structure of this formula, a measured one (COD 1537778) in space group F-43m."]}, "run_times": {"this_property": ["Our DFT code, r²SCAN+rVV10 single point with Bader charges (6 atoms, 243 k-points): 21 s on 4 vCPUs (AMD EPYC)."]}}